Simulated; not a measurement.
{"formula": "Ba2LaRuO6", "space_group": "C2/m", "property": "electronic permittivity and Born charges", "method": {"name": "HSE06 perturbation theory, with the ions held, on the structure from r²SCAN, in its magnetic order and averaged over that order's domains", "program": "dft", "known_error": "In our tests of HSE06 on 15 magnetic insulators, beside four in which it gave no value or didn't finish, the electronic permittivity was typically 6% from the measured one, and no crystal's mean error was much over 10%, except in two compounds of Eu, whose values were 20 and 51% too high, but no tested crystal had a moment on a 4d or 5d metal."}, "notes": ["The indices and the reflectance, at normal incidence, hold well below the gap and above the vibrations, and the polarisability is by Clausius and Mossotti's relation. A single permittivity is a mean over directions, and the single index and the reflectance follow from the mean electronic permittivity. The principal indices are listed lowest first, and the birefringence is their spread.", "Tensors have x along a and y in the plane of a and b, and a Born tensor is that of the atom at its site's listed position, with a row for each direction of the field. An element's sites are numbered in the structure's order.", "The structure's stability wasn't tested in HSE06.", "The remaining notes are on the crystal's structure and ground state.", "r²SCAN can choose the wrong magnetic order, or give one to a crystal that really has none."], "caution": "Some of these results are doubtful; see the notes after them.", "values": {"electronic_permittivity": 5.0, "refractive_index": 2.24, "principal_refractive_indices": [2.23, 2.237, 2.242], "birefringence": 0.012, "reflectance_below_the_gap": 0.146, "electronic_polarisability_Å3_per_formula_unit": 21.4, "electronic_permittivity_tensor": [[5.02, 0, 0.01], [0, 4.97, 0], [0.01, 0, 5.02]], "born_charges_e": [{"site": "Ba", "mean": 2.71, "tensor": [[2.69, 0, 0], [0, 2.71, 0], [-0.1, 0, 2.72]]}, {"site": "La", "mean": 5.42, "tensor": [[5.39, 0, -0.46], [0, 5.32, 0], [0.4, 0, 5.55]]}, {"site": "Ru", "mean": 6.33, "tensor": [[6.38, 0, 0.08], [0, 6.33, 0], [-0.04, 0, 6.28]]}, {"site": "O1", "mean": -2.86, "tensor": [[-3.7, 0, -1.57], [0, -1.69, 0], [-1.66, 0, -3.19]]}, {"site": "O2", "mean": -2.86, "tensor": [[-2.44, 1.08, 0.88], [1.07, -3.42, -1.29], [0.79, -1.24, -2.72]]}]}, "structure": {"cell": {"a": 10.446, "b": 6.027, "c": 6.098, "beta": 125.24}, "sites": [["Ba", "4i", 0.2477, 0, 0.7443], ["La", "2a", 0, 0, 0], ["Ru", "2d", 0, 0.5, 0.5], ["O", "4i", 0.2738, 0, 0.2219], ["O", "8j", 0.0278, 0.2709, 0.3029]], "relaxed_in": "r²SCAN", "starting_structure": "a measured one from the Crystallography Open Database"}, "ground_state": {"method": "r²SCAN", "program": "dft", "energy_above_hull_meV_per_atom": 0, "magnetic_order": "antiferromagnetic"}, "notes_on_the_results": {"notes": ["The field's k-mesh was a little too coarse. So HSE06's response is corrected by half of the change that PBEsol+U shows from that mesh to a converged one, since HSE06's electronic permittivity changed by about that share in our tests. Uncorrected, the mean electronic permittivity is 4.96.", "Where the gap without exact exchange is narrow or closed, as it is here, HSE06's electronic permittivity can be far off.", "The remaining notes are on the crystal's structure and ground state.", "The crystal's relaxation began in space group P-1 with 10 atoms in the primitive cell, and ended within 0.03 Å of the higher symmetry of space group C2/m.", "Without a U, the gap in r²SCAN of a compound with moments on an open d shell can be several times too narrow.", "The ground state leaves out spin–orbit coupling, which is strong on Ru, and can change or remove the moments, and with them the order and any gap."]}, "run_times": {"this_property": ["HSE06 single point (20 atoms, 24 k-points, spin-polarised): 35 s on 16 vCPUs (AMD EPYC).", "HSE06 DFPT permittivity and Born charges with their ground state (20 atoms, 24 k-points, spin-polarised): 25 min on 32 vCPUs (AMD EPYC).", "PBEsol+U single point (20 atoms, 36 k-points, spin-polarised): 18 s on 4 vCPUs (AMD EPYC).", "PBEsol+U single point (20 atoms, 108 k-points, spin-polarised): 17 s on 16 vCPUs (AMD EPYC).", "PBEsol+U single point with band energies, 3 runs (20 atoms, 108 k-points, spin-polarised): from 17 s (bands at 15 k-points) to 40 s (bands at 140 k-points) on 16 vCPUs (AMD EPYC), summing to 83 s.", "PBEsol+U DFPT permittivity and Born charges with their ground state (20 atoms, 24 k-points, spin-polarised): 1.9 min on 16 vCPUs (AMD EPYC).", "PBEsol+U DFPT permittivity and Born charges with their ground state (20 atoms, 72 k-points, 288-point k-mesh for the field's response in a reduced basis, spin-polarised): 5.2 min on 32 vCPUs (AMD EPYC).", "Together these used 17 vCPU-hours."]}}